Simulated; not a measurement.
{"formula": "CaPd2F6", "space_group": "C2/c", "property": "elastic stiffness", "method": {"name": "r²SCAN, from the stresses under small strains with the atoms relaxed, at 0 K", "program": "dft", "known_error": "In our tests of r²SCAN on semiconductors and insulators without moments, the bulk modulus was typically 6% from the measured one (167 crystals), and the shear modulus 4%, mostly too high (57)."}, "caution": "Some of these results are doubtful; see the notes after them.", "structure": {"cell": {"a": 12.084, "b": 6.606, "c": 6.889, "beta": 94.35}, "sites": [["Ca", "4e", 0, 0.159, 0.25], ["Pd", "8f", 0.2434, 0.4974, 0.4795], ["F", "8f", 0.0919, 0.4044, 0.4127], ["F", "8f", 0.097, 0.0721, 0.967], ["F", "8f", 0.2476, 0.3513, 0.7327]], "relaxed_in": "r²SCAN", "starting_structure": "a calculated one from the Alexandria database"}, "values": {"bulk_modulus_GPa": null, "shear_modulus_GPa": null, "young_modulus_GPa": null, "poisson_ratio": null, "elastically_stable": null, "elastic_constants_GPa": null, "density_g_per_cm3": 4.44}, "ground_state": {"method": "r²SCAN", "program": "dft", "energy_above_hull_meV_per_atom": 107, "magnetic_order": "none"}, "notes_on_the_results": {"notes": ["A strain of about 1% moves atoms by up to 0.36 Å, too far for the stresses to be taken as linear in it, so there are no reliable elastic constants. The crystal is very soft along that motion, or unstable. Atoms of the site F3, counting that element's sites in the structure's order, move furthest, one of them roughly along a, under the strain ε₅ = +1.5%, ε₆ = −1.5% (x along a and y in the plane of a and b).", "A linear fit to the stresses all the same gives, in GPa, C₁₁ = 56.6, C₁₂ = 24.7, C₁₃ = 32.7, C₂₂ = 28.8, C₂₃ = 30.7, C₃₃ = 61.3, C₄₄ = −4.0, C₅₅ = 20.4, C₆₆ = −19.5, C₁₅ = 14.5, C₂₅ = 0.8, C₃₅ = 11.6, C₄₆ = −22.4 (atoms relaxed under strains of about 1%, x along a and y in the plane of a and b). By those the crystal would be mechanically unstable, but such a fit can't show that it is. These numbers may be far off, and don't count as results.", "The remaining notes are on the crystal's structure and ground state.", "In our tests on compounds of Rh, Ir, Pd, Pt or Au with oxygen or a halogen, so narrow a gap in r²SCAN was typically 45 to 65% narrower than HSE06's, which may itself be too wide."]}, "run_times": {"this_property": ["r²SCAN relaxation in a fixed cell for the elastic constants, 8 runs (18 atoms, 200 k-points): from 36 s (5 steps) to 1.8 min (8 steps) on 16 vCPUs, summing to 8.0 min."]}}